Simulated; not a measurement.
{"formula": "TbWO4Br", "space_group": "P-1", "property": "refractive index and optical absorption", "method": {"name": "r²SCAN by independent particles, moved to HSE06's gap, without excitons, local fields, phonons or spin–orbit coupling", "program": "our DFT code"}, "notes": ["If p, d or f levels of W form a band edge, spin–orbit coupling mixes them, which can brighten a weak or forbidden transition, though not one that parity forbids, and can shrink the spread between polarisations. The 4f electrons of Tb are held in the core, so every transition from or to them is missing, and the real crystal can absorb light below these onsets.", "The onsets share the error of HSE06's gap. In our tests on 25 oxides of early transition metals to which it gave 2 to 4 eV, HSE06 missed the measured gap, mostly an edge of absorption, by 0.4 eV on average, and was usually too wide.", "Coordinates of k are in the reciprocal axes of the conventional cell.", "The remaining notes are on the crystal's structure and ground state.", "Tb is calculated as trivalent, with its 4f electrons held in the core, so their moment and levels are left out. Its PAW file is pslibrary's, regenerated with an added f projector that was set by agreement with VASP.", "Tb's filled 4f level can really lie above the anions' bands, and narrow the gap greatly.", "The gap in r²SCAN is usually too narrow, unless a real 4f level lies inside it.", "The ground state's values with spin–orbit coupling are our DFT code's without it, plus the changes that VASP finds in r²SCAN, since our DFT code can't add it with our PAW files that hold 4f electrons in the core."], "caution": "Some of these results are doubtful; see the notes after them.", "structure": {"cell": {"a": 6.948, "b": 7.26, "c": 10.932, "alpha": 103.37, "beta": 108.1, "gamma": 94.36}, "sites": [["Tb", "2i", 0.1207, 0.3398, 0.2342], ["Tb", "2i", 0.1611, 0.1097, 0.7321], ["W", "2i", 0.2263, 0.8157, 0.1328], ["W", "2i", 0.2686, 0.5886, 0.6256], ["O", "2i", 0.0951, 0.011, 0.1821], ["O", "2i", 0.1386, 0.6359, 0.1982], ["O", "2i", 0.1568, 0.7838, 0.7018], ["O", "2i", 0.1571, 0.7345, 0.9579], ["O", "2i", 0.1622, 0.5046, 0.4485], ["O", "2i", 0.2264, 0.4017, 0.6975], ["O", "2i", 0.4653, 0.3472, 0.3328], ["O", "2i", 0.5053, 0.1176, 0.7952], ["Br", "2i", 0.2381, -0.0051, 0.4794], ["Br", "2i", 0.3136, 0.2816, 0.0192]], "relaxed_in": "r²SCAN", "starting_structure": "a calculated one from the Materials Project"}, "values": {"refractive_index_at_long_wavelengths": 1.95, "electronic_permittivity": 3.81, "refractive_index_at_589_nm": 2.0, "refractive_index_at_589_nm_by_polarisation": {"at 11° from b": 1.93, "at 15° from a": 2.01, "perpendicular to the ab plane": 2.05}, "birefringence_at_long_wavelengths": 0.109, "birefringence_at_589_nm": 0.119, "abbe_number": 31, "onset_of_direct_absorption_at_1_per_μm_eV": 4.65, "onset_above_band_gap_eV": 0.97, "onset_of_direct_absorption_at_10_per_μm_eV": 5.23, "direct_absorption_at_589_nm_per_μm": 0, "efficiency_of_an_ideal_solar_cell_0.5_μm_thick_by_direct_absorption_percent": 0.0}, "ground_state": {"method": "r²SCAN", "program": "our DFT code", "energy_above_hull_meV_per_atom": 0, "magnetic_order_without_4f_moments": "none"}, "notes_on_the_results": {"notes": ["Every transition is moved up by 0.77 eV, which makes the least direct gap 3.96 eV, as in HSE06. The band gap in HSE06 is 3.68 eV, and without phonons nothing is absorbed between the two.", "The transition across r²SCAN's least direct gap, at the zone-boundary point k = (0, 0.5, −0.5), is weak: its Kane energy 2|p|²/m is 0.02 eV, as a mean over polarisations. That is summed over the 2 transitions within about 0.03 eV of the lowest. The first transition at that point whose mean Kane energy is 1 eV or more lies 2.23 eV higher.", "Direct absorption that is under 1 per μm, but can still matter in a thick piece, begins at the least direct gap of 3.96 eV.", "Some polarisation reaches 1 per μm at 4.58 eV, and at 4.70 eV all of them do, a spread of 0.12 eV. The first polarisation lies at 30° from c and the last at 57° from a, 73° apart.", "Up to 11 eV, the mean ε₂, smoothed, has peaks of 5.6 at 6.8 eV and 5.0 at 8.2 eV.", "Spin–orbit coupling, which is left out, narrows the least direct gap by an estimated 0.08 eV, and may move the onsets by as much."], "on_the_method": {"known_error": "We have no test with 4f electrons held in the core, and in our tests on 54 other crystals with direct gaps over 1.2 eV, it missed the refractive index measured below the gap by 3% on average."}}, "run_times": {"this_property": ["Our DFT code, HSE06 single point with band energies (28 atoms, 24 k-points, bands at 4 k-points): 5.5 min on 32 vCPUs (AMD EPYC).", "Our DFT code, r²SCAN single point with independent-particle optics, 2 runs (28 atoms, 40 k-points): 34 s (1 k-point for the optics, 89 empty bands) and 7.0 min (140 empty bands) on 16 vCPUs (AMD EPYC).", "Together these used 4.9 vCPU-hours."]}}